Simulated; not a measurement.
{"formula": "Na6FeBr2Cl6", "space_group": "Fm-3m", "property": "magnetic ground state among collinear orders", "method": {"name": "r²SCAN+U+rVV10 (U = 2.5 eV on Fe)", "program": "dft", "known_error": "On oxides and halides with a U in our tests, it told rightly whether a magnet has a net moment or is an antiferromagnet in 158 of 184, missed measured ordered moments by 0.3 μB on average, and gave an order to 10 of 11 that really have none. Its competing phases and elements may have used any of our builds. Put on one zero, their energies agreed within 0.13 meV per atom in nine of ten, but about one magnetic run in fifty ended in another state."}, "notes": ["The moments are spins alone, and a site's is that within a sphere whose radius is about 0.4 of its atom's shortest bond.", "In our tests on five chlorides and bromides, the gap in r²SCAN with a U was up to 1.5 eV too narrow."], "caution": "Some of these results are doubtful; see the notes after them.", "structure": {"cell": {"a": 11.272}, "sites": [["Na", "24d", 0, 0.25, 0.25], ["Fe", "4a", 0, 0, 0], ["Br", "8c", 0.25, 0.25, 0.25], ["Cl", "24e", 0.2245, 0, 0]], "relaxed_in": "r²SCAN+U+rVV10 (U = 2.5 eV on Fe)", "starting_structure": "a calculated one, made by putting other elements into a structure from the Materials Project or the Crystallography Open Database and relaxing it with the learned potential PET-OMat"}, "values": {"magnetic_order": "antiferromagnetic", "kind_of_order_is_decided_in_this_method": false, "net_moment_μB_per_formula_unit": 0.0, "site_moments_μB": {"Fe": [3.65, -3.65]}, "list_of_orders": [{"order": "the ground state's order (spins opposed in 2/3 of the Fe–Fe pairs at 7.97 Å)", "energy_meV_per_magnetic_atom": -0.3}, {"order": "spins opposed in half of the Fe–Fe pairs at 7.97 Å", "energy_meV_per_magnetic_atom": -0.2}, {"order": "parallel spins", "energy_meV_per_magnetic_atom": 0}, {"order": "no moments", "energy_meV_per_magnetic_atom": 2233}]}, "ground_state": {"method": "r²SCAN+U+rVV10", "program": "dft", "energy_above_hull_meV_per_atom": 18}, "notes_on_the_results": {"notes": ["By their coarse meshes of k-points, the list's energies can be several meV off.", "The magnetic order is undecided, since the lowest states are too close to rank with confidence. One of them has a net moment of 4.0 μB per formula unit, and the values are for another. Spins are opposed in all of the Fe–Fe pairs at 7.95 Å and in 3/5 at 7.97 Å. The spins form alternating (001) layers, 5.6 Å apart. In the usual cubic axes of the undistorted crystal, they are (100) layers. With its spins parallel, the net moment is 4.00 μB per formula unit, which counts the spin outside the spheres too. The spins lie 8.0 Å or more apart and hardly couple, so they would be paramagnetic at all but the lowest temperatures.", "This is the lowest state found from five collinear starts. The list's distances and energies, per Fe, are from rougher runs with fewer k-points, on the structure relaxed from parallel spins. With the full k-points, and relaxed only where that promised a gain, this state lies 0.3 meV per Fe below parallel spins. Relaxing this order promised next to no gain, so its structure is the one to which the parallel start relaxed. The gap depends on the order: in r²SCAN+U+rVV10 and on the same k-points, another state, with a net moment of 4.0 μB per formula unit, has a gap that is 0.07 eV narrower.", "The electrons with a U may settle in several states, and this is the lowest that a search found in this cell. The orbitals with a U have less symmetry than the starting structure, and the atoms were free to follow. A run that starts from free atoms' orbitals, with high parallel spins, ends instead in a metal. That lies 80 meV per atom above the lowest state that a search of the orbitals finds, with both on a starting guess that a learned potential had relaxed and DFT hadn't."]}}